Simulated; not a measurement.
{"formula": "RbNdP4O12", "space_group": "C2/c", "property": "electronic permittivity and Born charges", "method": {"name": "HSE06 perturbation theory, with the ions held, on the structure from r²SCAN", "program": "our DFT code", "known_error": "In our tests of HSE06 on 19 crystals without moments, the electronic permittivity was typically 2% from the measured one, and at worst 35% too low, but no tested crystal had 4f in the core."}, "notes": ["The indices and the reflectance, at normal incidence, hold well below the gap and above the vibrations, and the polarisability is by Clausius and Mossotti's relation. A single permittivity is a mean over directions, and the single index and the reflectance follow from the mean electronic permittivity. The principal indices are listed lowest first, and the birefringence is their spread.", "Tensors have x along a and y in the plane of a and b, and a Born tensor is that of the atom at its site's listed position, with a row for each direction of the field. An element's sites are numbered in the structure's order.", "The structure's stability wasn't tested in HSE06.", "The remaining notes are on the crystal's structure and ground state.", "Nd is calculated as trivalent, with its 4f electrons held in the core, so their moment and levels are left out. Its PAW file is pslibrary's, regenerated with an added f projector that was set by agreement with VASP.", "The gap in r²SCAN is usually too narrow, but the 4f levels that are left out, above all Pr's and Tb's, can really lie inside a wide gap, and make the real one narrower still."], "values": {"electronic_permittivity": 2.52, "refractive_index": 1.59, "principal_refractive_indices": [1.585, 1.586, 1.589], "birefringence": 0.004, "reflectance_below_the_gap": 0.051, "electronic_polarisability_Å3_per_formula_unit": 20.2, "electronic_permittivity_tensor": [[2.52, 0, 0], [0, 2.51, 0], [0, 0, 2.52]], "born_charges_e": [{"site": "Rb", "mean": 1.28, "tensor": [[1.23, 0, 0.02], [0, 1.37, 0], [0, 0, 1.24]]}, {"site": "Nd", "mean": 4.18, "tensor": [[4.18, 0, 0.38], [0, 3.88, 0], [-0.11, 0, 4.48]]}, {"site": "P1", "mean": 3.61, "tensor": [[3.64, -0.08, -0.25], [-0.22, 3.94, 0.27], [0.38, 0.2, 3.27]]}, {"site": "P2", "mean": 3.62, "tensor": [[3.9, 0.31, -0.14], [-0.21, 3.54, 0.34], [-0.27, 0.18, 3.42]]}, {"site": "O1", "mean": -1.65, "tensor": [[-1.23, -0.06, -0.02], [-0.02, -2.0, 0.93], [-0.09, 0.78, -1.72]]}, {"site": "O2", "mean": -1.69, "tensor": [[-1.59, -0.92, 0.15], [-0.97, -2.39, 0.34], [0.07, 0.3, -1.09]]}, {"site": "O3", "mean": -1.81, "tensor": [[-2.4, -1.12, 0.48], [-1.05, -1.97, 0.17], [0.31, 0.13, -1.07]]}, {"site": "O4", "mean": -1.62, "tensor": [[-1.32, -0.19, -0.55], [-0.09, -1.37, -0.43], [-0.34, -0.4, -2.17]]}, {"site": "O5", "mean": -1.59, "tensor": [[-1.74, 0, -0.63], [0.11, -1.25, 0.1], [-0.69, -0.03, -1.79]]}, {"site": "O6", "mean": -1.6, "tensor": [[-1.96, 0.27, 0.76], [0.33, -1.12, -0.27], [0.69, -0.24, -1.72]]}]}, "structure": {"cell": {"a": 7.905, "b": 12.802, "c": 10.685, "beta": 110.98}, "sites": [["Rb", "4e", 0, 0.1868, 0.25], ["Nd", "4e", 0, 0.8783, 0.25], ["P", "8f", 0.0388, 0.3339, 0.9922], ["P", "8f", 0.2167, 0.477, 0.441], ["O", "8f", 0.0624, 0.2528, 0.6064], ["O", "8f", 0.0674, 0.4316, 0.9098], ["O", "8f", 0.0977, 0.3753, 0.4376], ["O", "8f", 0.1488, 0.0089, 0.4208], ["O", "8f", 0.2066, 0.3037, 0.1049], ["O", "8f", 0.2234, 0.0318, 0.6749]], "relaxed_in": "r²SCAN", "starting_structure": "a measured one from the Crystallography Open Database"}, "ground_state": {"method": "r²SCAN", "program": "our DFT code", "energy_above_hull_meV_per_atom": 0, "magnetic_order_without_4f_moments": "none"}, "run_times": {"this_property": ["Our DFT code, HSE06 single point (36 atoms, 9 k-points): 2.1 min on 16 vCPUs (Intel Xeon).", "Our DFT code, HSE06 DFPT permittivity and Born charges with their ground state (36 atoms, 9 k-points): 11 min on 32 vCPUs (Intel Xeon).", "Together these used 6.3 vCPU-hours."]}}